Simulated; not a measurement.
{"material": "amorphous Hf₆₇Lu₁₈Ta₉La₆ oxide", "nominal_atomic_percent": {"Hf": 22.91, "La": 2.05, "Lu": 6.15, "O": 65.81, "Ta": 3.08}, "how_its_cells_were_made": "The learned potential PET-MAD-S 1.6 cooled 6 melts of about 100 atoms (starting temperature 4100 to 4500 K) at 91 to 290 K/ps, with its pressure corrected to DFT's, to 45% of their starting temperature, and then to 300 K in a few ps. VASP, in r²SCAN+rVV10 without spin, then relaxed each glass's atoms and volume at 0 K. Springs kept the hot anions from pairing. So fast a quench leaves more disorder than a real glass has, and the composition may really crystallise or unmix.", "cells": 6, "density": {"method": "The volume that VASP's r²SCAN+rVV10 gave after the learned potential's quench.", "known_error": "It was 4% from the measured density (root mean square) in 45 oxide glasses and dense films.", "g_per_cm3": 9.15}, "thermal_conductivity": {"method": "Calculated by the harmonic theory of Allen and Feldman, in r²SCAN+rVV10 without spin, by our plane-wave PAW DFT code. That relaxed each cell's atoms again at its volume, to 0.003 eV/Å, and found its force constants by perturbation theory, at 500 eV and Γ. They were interpolated to 4×4×4 wavevectors, with the long-ranged forces of the Born charges. A mode's diffusivity sums its couplings to the others by the heat flux, and we gave that sum's delta function a Gaussian's standard deviation of 1 to 1.1 meV, which is four spacings of the lower half of the modes. The modes have Bose–Einstein statistics, and the structure is frozen at every temperature. Anharmonicity, the long free paths of sound waves, any electrons' heat and a film's interfaces are left out.", "known_error": "It usually reads low, and it failed its check on films. For about 55 bulk oxide glasses at room temperature, it gave a median 0.8 of the measured value, and 0.65 to 1.1 for eight in ten. About a quarter of those were measured as diffusivities, which we multiplied by our own heat capacities. For 19 oxide and nitride films the median was 0.8 too, but that range was 0.5 to 1.6, and it predicted the changes between one laboratory's films no better than assuming none. In–Zn and In–Ga–Zn oxides read 0.45 to 0.75, and no oxide of Hf or Zr could be checked. Other temperatures are nearly unchecked, and the cold values can be much lower still, as Si₃N₄'s was at 100 K.", "numerical_tests": "In tests on three to fourteen oxide cells each, other k-points, a higher cutoff or HSE06 moved the value at 300 K by under 2%. Twice the atoms moved Al₂O₃'s by 2%, and SiO₂'s by −1 ± 8%. VASP's force constants, with our own sum, agreed within 3% in two cells.", "cautions": ["Some of these results are doubtful; see the notes after them."], "at_300_k_w_per_m_k": 0.809, "its_standard_error_over_the_cells": 0.01, "by_cell_at_300_k_w_per_m_k": {"1": 0.795, "2": 0.79, "3": 0.865, "4": 0.797, "5": 0.826, "6": 0.779}, "thermal_diffusivity_at_300_k_mm2_per_s": 0.326, "by_temperature_w_per_m_k": {"100 K": 0.411, "150 K": 0.559, "200 K": 0.671, "250 K": 0.751, "300 K": 0.809, "400 K": 0.88, "500 K": 0.92, "600 K": 0.943}, "notes_on_the_results": {"cautions": ["In cells 1 and 6, some interpolated modes away from Γ are imaginary, and are left out."]}}, "minimum_thermal_conductivity": {"method": "Cahill and Pohl's formula, for comparison, with the speeds of sound from Voigt's averages of VASP's r²SCAN+rVV10 elastic constants. For those a learned potential proposed how the ions follow a strain.", "known_error": "For about 75 oxides and nitrides, the value at 300 K was a median 1.0 times the measured one, and 0.7 to 1.6 for eight in ten. Such cells' Young's moduli average about a fifth under the measured ones, so the speeds are probably a tenth low.", "longitudinal_and_transverse_speeds_km_per_s": [4.54, 2.37], "at_300_k_w_per_m_k": 0.86, "at_high_temperature_w_per_m_k": 0.94}, "thermodynamics": {"method": "Our harmonic sums over the same r²SCAN+rVV10 modes of our DFT code, at constant volume.", "known_error": "They weren't checked against measurements. They leave out anharmonicity, expansion, the glass transition and the configurational entropy.", "heat_capacity_j_per_g_k": {"100 K": 0.12, "150 K": 0.174, "200 K": 0.217, "250 K": 0.248, "300 K": 0.271, "400 K": 0.301, "500 K": 0.317, "600 K": 0.327}, "vibrational_entropy_at_300_k_j_per_k_and_mole_of_atoms": 21.2, "zero_point_energy_mev_per_atom": 65.4}, "vibrations": {"method": "Our sums over the same harmonic r²SCAN+rVV10 modes and Allen–Feldman diffusivities of our DFT code, with the cells pooled. A participation ratio is 1 where all atoms share a mode's energy equally.", "known_error": "They weren't checked against measurements. In four cells of various glasses, VASP's wavenumbers agreed within about 5 cm⁻¹ (root mean square). So small a cell describes the lowest band poorly, and overstates a localised mode's participation ratio.", "columns": ["per cent of the modes", "their mean diffusivity in mm²/s", "per cent of the conductivity at 300 K", "their mean participation ratio at Γ", "per cent of the infrared intensity at Γ, by the Born charges of every cell"], "by_wavenumber_per_cm": {"0 to 50": [2.2, 0.73, 6.4, 0.19, 0.2], "50 to 100": [9.3, 0.439, 16.2, 0.25, 0.9], "100 to 150": [10.9, 0.381, 16.0, 0.27, 1.7], "150 to 200": [9.4, 0.319, 11.3, 0.32, 3.8], "200 to 250": [7.8, 0.222, 6.3, 0.34, 5.7], "250 to 300": [6.7, 0.261, 6.0, 0.32, 14.0], "300 to 350": [7.0, 0.307, 7.0, 0.33, 16.7], "350 to 400": [6.6, 0.319, 6.5, 0.33, 11.1], "400 to 450": [6.9, 0.296, 5.8, 0.31, 12.5], "450 to 500": [6.8, 0.284, 5.1, 0.3, 8.4], "500 to 550": [6.1, 0.281, 4.2, 0.28, 6.6], "550 to 600": [5.2, 0.285, 3.3, 0.27, 6.3], "600 to 650": [4.3, 0.282, 2.4, 0.26, 5.0], "650 to 700": [3.4, 0.27, 1.6, 0.25, 2.2], "700 to 750": [2.9, 0.226, 1.1, 0.2, 1.9], "750 to 800": [2.7, 0.157, 0.6, 0.16, 1.8], "800 to 850": [1.0, 0.07, 0.1, 0.07, 0.8], "850 to 900": [0.8, 0.042, 0.0, 0.04, 0.5]}}, "dielectric_response": {"method": "Perturbation theory in r²SCAN+rVV10 by our DFT code, on a shifted 2×2×2 mesh, with the ions' part from the harmonic modes at Γ. One soft mode can dominate that part in a cell, so these are medians over every cell.", "known_error": "These weren't themselves checked against measurements. In 356 oxide cells both constants were a median 2% above those of a method in VASP, whose static constant erred by about 25% against measured oxides. That one was 1.6 to 1.8 times too high for five of nine films with much La or Zr, and only 0.4 to 0.6 of the four highest measured constants, those of Nb₂O₅, SrTa₂O₆, LaLuO₃ and a bismuth borate.", "electronic_dielectric_constant": 4.3, "static_dielectric_constant": 20.8, "mean_born_charges_e": {"Hf": 4.99, "La": 4.3, "Lu": 3.83, "O": -2.48, "Ta": 5.66}}, "notes_on_the_results": {"remarks": ["1 of the 6 melts showed Bragg peaks at first, and ended amorphous only when cooled again, faster."]}, "run_times": ["r²SCAN+rVV10 relaxation, perturbation theory with a field and Allen–Feldman sums in our DFT code, 6 runs (97 to 103 atoms): 818 to 947 s each on 16 vCPUs (AMD EPYC)."]}